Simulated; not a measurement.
{"film": "amorphous CaMgSi₂O₆", "guest": "Os", "charge": "+1", "method": "Plane-wave PAW DFT in our DFT code, at Γ, in fixed periodic cells with one added atom of the guest. Many starts were proposed by a learned potential, and r²SCAN found every structure here, with a cutoff of 330 eV, coarse grids and a held total spin. Energies are single points at those structures, with a free spin and the program's search for lower electronic states, in r²SCAN, r²SCAN+rVV10 and PBEsol at 570 eV, and in HSE06 and DD-PBE0 at 510 eV. (The cutoffs are smooth, and the program's warnings quote their upper ends, 10% higher.) Another method may prefer another site, spin or path than r²SCAN's. DD-PBE0 is PBE0 with 1/ε∞ of exact exchange, here 0.38. A full shell with a wide gap was tested for a magnetic state only in r²SCAN. There is no spin–orbit coupling, and no thermal or zero-point term. A cell's highest filled and lowest empty Kohn–Sham levels are given where they lie at the guest, shifted for its images, which can put them outside the gap.", "cells": "The film is modelled by 6 periodic cells, with no surface, which were chosen from 8 for a low energy, a wide gap and few dangling bonds. First the learned potential PET-MAD-S 1.6 quenched them from the melt at a median rate of about 70 K/ps, with springs to keep hot anions from pairing. r²SCAN, in an earlier build of our DFT code, then aged each by keeping whichever of over 100 local disturbances lowered it, and r²SCAN+rVV10 relaxed it to zero stress. This record uses 2 of them.", "check_against_measurements": "This film and charge haven't been checked. In the method's main check, which it missed, singly charged ions' barriers in SiO₂ and As₂Se₃ were about a quarter too low. Six looser comparisons were from 56% too low to 31% too high, and four disputed or doubtful measurements were missed by factors of 2 to 9.", "known_errors": "Cells' barriers scatter by a median 21% of their mean. A missed chain leaves a barrier too high, and a missed site too low. Searched twice as hard from another seed, 11 barriers under 2.8 eV moved by a mean of 7% (37% at worst). Higher ones are usually too high: 11 moved by a mean of 12% (39% at worst), mostly downwards. The RPA, at r²SCAN's structures, differed from 113 full shells' barriers by a mean of 4%, and VASP's r²SCAN from 14 barriers by 1%. In cells four times as large, 9 barriers at charge +1 moved by a mean of 1.4%, and 3 other saddles weren't found again. Real films have rarer and deeper traps, and other defects, than a few small cells do.", "film_alone": {"atoms_in_a_cell": {"Ca": 11, "Mg": 11, "O": 66, "Si": 22}, "density_g_per_cm3": 2.88, "r²SCAN_permittivity_at_Γ_as_a_median_of_three_cells": {"static": 7.91, "optical": 2.63}, "gap_at_Γ_eV": {"r²SCAN": 4.8, "r²SCAN+rVV10": 4.7, "PBEsol": 4.13, "HSE06": 5.9, "DD-PBE0": 7.95}}, "definitions": "A cell's barrier is the highest top on the lowest chain of hops found that takes the guest from its lowest site to a site at least 10 Å away, and counts from the lowest site. The search, in r²SCAN, pulled the guest from the low sites in many directions, ran elastic bands between some of them, converged the saddles that mattered, and relaxed to both sides of each. The other methods were run only at the first site and r²SCAN's one or two highest tops, so they can miss their own highest. It's that atom's own barrier, with no field and no other defect. The charge is the whole cell's, and the barrier has no correction for its images. The film's strain energy is that of its atoms as they stand, with the guest taken away, over the untouched film. Its lasting change compares the last site with the first, each emptied and relaxed. Two of the film's atoms count as bonded up to 0.33 Å over their covalent radii's sum, unless both are Si, Ge, B or P and they share two or more N, O or C neighbours. A bond is listed as broken or made only if their distance also changes by over 0.5 Å, and a metal's contacts with metals, Si or Ge aren't listed.", "this_charge's_mean_energy_over_the_stablest_at_mid-gap_eV": {"r²SCAN": 0.0, "HSE06": 0.15}, "mean_barrier_eV": {"r²SCAN": 3.24, "r²SCAN+rVV10": 3.23, "PBEsol": 3.14, "HSE06": 3.27, "DD-PBE0": 3.29}, "methods_spread_percent_of_r²SCAN's": 5, "methods_agree_on_the_cells'_order": true, "rates": {"about": "log₁₀ of the rate a second of such a move, from each method's mean barrier, with an assumed prefactor of 10¹³ a second, no field, and the film and the charge unchanged. An error of 0.2 eV is 1.5 powers of ten at 400 °C.", "100 °C": {"r²SCAN": -30.8, "r²SCAN+rVV10": -30.6, "PBEsol": -29.4, "HSE06": -31.2, "DD-PBE0": -31.4, "r²SCAN's_slowest_and_fastest_cells": [-41.0, -20.6]}, "400 °C": {"r²SCAN": -11.3, "r²SCAN+rVV10": -11.2, "PBEsol": -10.5, "HSE06": -11.5, "DD-PBE0": -11.6, "r²SCAN's_slowest_and_fastest_cells": [-16.9, -5.6]}}, "by_cell": {"cell 1": {"search": "19 paths that a learned potential proposed, 1265 pulls (140 of them drawing together atoms of the film that had lost a bond) and 33 bands met 551 sites and 128 converged saddles, in 49,084 force calls, of which the last 14,711 gained little or nothing. It had gone on from a lower site that was found after it first ended.", "barrier_eV": {"r²SCAN": 4.0, "r²SCAN+rVV10": 3.97, "PBEsol": 3.48, "HSE06": 4.03, "DD-PBE0": 4.21}, "r²SCAN": {"lowest_site": {"film's_bonds_changed": {"broken": {"Ca–O": 19, "Mg–O": 13, "Si–O": 4}, "made": {"Ca–O": 16, "Mg–O": 16, "Si–O": 3}}, "neighbours_Å": "O 1.88, O 2.06, O 2.19, Si 2.28, O 2.28, Mg 3.15", "guest's_Bader_charge_e": 0.31, "cell's_moment_μB": 1.0, "guest's_Hirshfeld_moment_μB": 0.77, "highest_filled_level": {"over_the_film's_valence_edge_eV": 2.2, "share_on_the_guest": 0.54}, "lowest_empty_level": {"over_the_film's_valence_edge_eV": 3.37, "share_on_the_guest": 0.67}, "film's_strain_energy_eV": 5.99, "atoms_within_3.6_Å_of_the_guest_xyz": "O -0.62 -1.71 -0.46; O 1.69 -0.40 -1.11; O -1.84 0.04 1.18; Si -1.83 0.98 -0.95; O 1.57 1.59 0.44; Si 2.66 0.77 -0.49; O 1.82 -1.93 1.18; Mg -2.47 -1.69 0.10; Si -1.45 0.34 2.74; Mg 0.89 -1.14 2.80; O -3.02 -0.15 -1.14; O -0.22 1.37 2.94; O -1.47 1.50 -2.51; Ca 0.77 -0.32 -3.18; Ca 1.17 -2.92 -1.05; O -2.65 2.28 -0.28; Mg 1.78 1.93 2.46"}, "highest_top": {"distance_from_the_lowest_site_Å": 6.6, "film's_bonds_changed_since_then": {"broken": {"Ca–O": 6, "Mg–O": 5}, "made": {"Ca–O": 7, "Mg–O": 3, "Si–O": 3}}, "neighbours_Å": "O 1.83, O 1.90, O 2.22, Si 2.31, Mg 2.68, Ca 2.92", "guest's_Bader_charge_e": 0.21, "cell's_moment_μB": 1.0, "guest's_Hirshfeld_moment_μB": 0.7, "highest_filled_level": {"over_the_film's_valence_edge_eV": 1.22, "share_on_the_guest": 0.58}, "lowest_empty_level": {"over_the_film's_valence_edge_eV": 2.22, "share_on_the_guest": 0.57}, "film's_strain_energy_eV": 5.75, "atoms_within_3.6_Å_of_the_guest_xyz": "O -1.55 0.55 -0.80; O 1.16 -1.28 0.78; O 0.02 2.05 0.85; Si -1.13 -1.22 -1.61; Mg 0.62 2.29 -1.25; Ca -2.44 -0.28 1.57; Si 0.47 -2.22 2.00; O -2.45 -1.90 -0.71; Mg 2.71 -1.64 -0.46; O -1.13 -2.34 1.90; O -0.27 -2.63 -2.03; Ca 1.18 1.49 2.86; Si -1.22 2.86 1.54; O 1.96 1.49 -2.47"}, "hops": [{"top_eV": 2.88, "top_is": "the highest point of a pull or a band, as no saddle converged", "neighbours_at_the_top_Å": "O 2.09, O 2.09, O 2.12, O 2.26, Si 2.34", "next_site_eV": 1.13, "neighbours_there_Å": "O 2.01, O 2.02, O 2.10, O 2.22, Si 2.23", "guest_moves_Å": 1.9, "film's_largest_move_Å": 1.3, "lesser_sites_passed": 1}, {"top_eV": 2.99, "top_is": "the highest point of a pull or a band, as no saddle converged", "neighbours_at_the_top_Å": "O 1.92, O 1.97, Si 2.67, Ca 2.95", "next_site_eV": 1.76, "neighbours_there_Å": "O 2.06, O 2.13, O 2.23, O 2.27, Si 2.66, Ca 3.33", "guest_moves_Å": 2.4, "film's_largest_move_Å": 1.1, "lesser_sites_passed": 1}, {"top_eV": 4.0, "neighbours_at_the_top_Å": "O 1.83, O 1.90, O 2.22, Si 2.31, Mg 2.68, Ca 2.92", "next_site_eV": 2.63, "neighbours_there_Å": "O 1.98, O 2.08, O 2.10, O 2.19, Mg 2.63, Ca 3.02", "guest_moves_Å": 4.1, "film's_largest_move_Å": 1.4, "lesser_sites_passed": 7}, {"top_eV": 3.32, "neighbours_at_the_top_Å": "O 1.86, O 1.93, Mg 3.28", "next_site_eV": 2.84, "neighbours_there_Å": "O 1.85, O 2.06, O 2.08, Ca 2.81", "guest_moves_Å": 2.1, "film's_largest_move_Å": 1.4, "lesser_sites_passed": 1}, {"top_eV": 3.57, "neighbours_at_the_top_Å": "O 1.98, O 2.07, O 2.08, Ca 2.64, Ca 2.78", "next_site_eV": 1.71, "neighbours_there_Å": "O 2.04, O 2.06, O 2.11, O 2.14, Si 2.35, Ca 2.88", "guest_moves_Å": 2.8, "film's_largest_move_Å": 1.5, "lesser_sites_passed": 1}, {"top_eV": 3.21, "top_is": "a site with next to no barrier beside it", "neighbours_at_the_top_Å": "O 2.03, O 2.04, O 2.13, Si 2.36, O 2.38", "next_site_eV": 3.21, "neighbours_there_Å": "O 2.03, O 2.04, O 2.13, Si 2.36, O 2.38", "guest_moves_Å": 1.1, "film's_largest_move_Å": 1.8, "lesser_sites_passed": 1}], "film's_bonds_changed_at_the_end": {"broken": {"Ca–O": 7, "Mg–O": 3, "Si–O": 1}, "made": {"Ca–O": 6, "Mg–O": 4, "Si–O": 3}}, "lasting_change_in_the_film_eV": 0.74}}, "cell 2": {"search": "13 paths that a learned potential proposed, 533 pulls (57 of them drawing together atoms of the film that had lost a bond) and 26 bands met 269 sites and 72 converged saddles, in 21,741 force calls, of which the last 3,898 gained little or nothing.", "barrier_eV": {"r²SCAN": 2.49, "r²SCAN+rVV10": 2.5, "PBEsol": 2.81, "HSE06": 2.52, "DD-PBE0": 2.37}, "r²SCAN": {"lowest_site": {"film's_bonds_changed": {"broken": {"Ca–O": 1, "Mg–O": 3, "Si–O": 2}, "made": {"Mg–O": 3}}, "neighbours_Å": "O 2.04, O 2.05, O 2.10, O 2.15, Si 2.42", "guest's_Bader_charge_e": 0.8, "cell's_moment_μB": 1.0, "guest's_Hirshfeld_moment_μB": 0.84, "highest_filled_level": {"over_the_film's_valence_edge_eV": 1.49, "share_on_the_guest": 0.7}, "lowest_empty_level": {"over_the_film's_valence_edge_eV": 2.89, "share_on_the_guest": 0.72}, "film's_strain_energy_eV": 6.81, "atoms_within_3.6_Å_of_the_guest_xyz": "O 0.93 -0.05 -1.81; O -1.03 0.76 1.60; O -0.39 -2.06 0.00; O -0.28 2.02 -0.66; Si 1.35 -0.71 1.87; Si -0.25 2.13 2.06; Si 2.55 0.20 -1.60; O 2.69 1.62 -0.68; O 1.09 2.70 1.46; O 1.64 -2.31 1.66; Si -1.70 2.50 -1.30; Si -1.00 -2.94 -1.25; Ca -0.76 -0.53 -3.29; Mg -0.63 -2.79 1.93; O 2.75 0.11 2.10; O -3.42 -0.50 0.25; O 3.20 -1.05 -0.89; Mg 1.29 3.20 -0.47; O -1.95 1.44 -2.52; Mg -2.80 -0.01 2.14; O 0.56 -0.89 3.40"}, "highest_top": {"distance_from_the_lowest_site_Å": 8.9, "film's_bonds_changed_since_then": {"broken": {"Ca–O": 2, "Mg–O": 2}, "made": {"Ca–O": 2, "Mg–O": 3, "Si–O": 2}}, "neighbours_Å": "O 1.99, O 2.03, Ca 2.75, Ca 3.00", "guest's_Bader_charge_e": 0.59, "cell's_moment_μB": 3.0, "guest's_Hirshfeld_moment_μB": 2.49, "highest_filled_level": {"over_the_film's_valence_edge_eV": 1.31, "share_on_the_guest": 0.65}, "lowest_empty_level": {"over_the_film's_valence_edge_eV": 2.65, "share_on_the_guest": 0.78}, "film's_strain_energy_eV": 1.46, "atoms_within_3.6_Å_of_the_guest_xyz": "O -0.44 1.03 -1.65; O -0.39 0.64 1.89; Ca -0.76 2.59 0.53; O 1.76 -0.64 2.02; Si 1.11 1.47 -2.07; O -1.78 -1.49 -1.55; Ca -0.40 -2.96 -0.35; Si 0.71 0.16 2.97; Ca -2.52 -0.37 1.80; O 1.83 0.09 -2.54; O 1.84 -2.52 0.33; O -1.21 -2.44 1.81; O 2.00 2.40 -1.11; O -2.86 1.71 0.68; Mg -1.78 0.02 -2.96"}, "hops": [{"top_eV": 2.11, "neighbours_at_the_top_Å": "O 2.01, O 2.05, O 2.40, Si 2.48, O 2.52", "next_site_eV": 1.54, "neighbours_there_Å": "O 1.89, O 2.12, O 2.18, Si 2.34, O 2.54, Ca 2.85", "guest_moves_Å": 1.2, "film's_largest_move_Å": 1.4, "lesser_sites_passed": 2}, {"top_eV": 2.32, "neighbours_at_the_top_Å": "O 2.04, O 2.10, O 2.13, O 2.45, Mg 2.61, Ca 2.67, Ca 3.29", "next_site_eV": 0.99, "neighbours_there_Å": "O 1.99, O 2.08, O 2.18, O 2.22, Si 2.39, Ca 3.27", "guest_moves_Å": 3.8, "film's_largest_move_Å": 2.3, "lesser_sites_passed": 7}, {"top_eV": 1.98, "top_is": "the highest point of a pull or a band, as no saddle converged", "neighbours_at_the_top_Å": "O 1.92, O 2.07, O 2.41, O 2.66, Mg 3.24, Ca 3.75", "next_site_eV": 0.77, "neighbours_there_Å": "O 1.99, O 2.08, O 2.10, O 2.21, Si 2.38, Ca 3.75", "guest_moves_Å": 1.4, "film's_largest_move_Å": 1.1}, {"top_eV": 1.62, "neighbours_at_the_top_Å": "O 2.02, O 2.08, O 2.35, O 2.51, Si 2.57, O 2.68, Ca 2.97", "next_site_eV": 0.73, "neighbours_there_Å": "O 2.05, O 2.07, O 2.18, O 2.35, Si 2.45, Ca 2.88", "guest_moves_Å": 1.3, "film's_largest_move_Å": 1.3, "lesser_sites_passed": 2}, {"top_eV": 2.49, "neighbours_at_the_top_Å": "O 1.99, O 2.03, Ca 2.75, Ca 3.00", "next_site_eV": 1.59, "neighbours_there_Å": "O 2.06, O 2.11, O 2.17, O 2.29, Ca 2.70, Ca 2.77", "guest_moves_Å": 3.6, "film's_largest_move_Å": 1.9, "lesser_sites_passed": 6}, {"top_eV": 1.91, "top_is": "the highest point of a pull or a band, as no saddle converged", "neighbours_at_the_top_Å": "O 1.91, O 1.94, O 2.59, Mg 2.78, Ca 3.10", "next_site_eV": 1.31, "neighbours_there_Å": "O 1.93, O 1.95, Mg 2.62, O 2.66, Ca 3.14", "guest_moves_Å": 1.1, "film's_largest_move_Å": 1.2}], "film's_bonds_changed_at_the_end": {"broken": {"Ca–O": 3, "Mg–O": 5}, "made": {"Ca–O": 4, "Mg–O": 4, "Si–O": 2}}, "lasting_change_in_the_film_eV": -0.17}}}, "doubts": ["Some of these results are doubtful; see the notes after them."], "notes_on_the_results": {"doubts": ["At the highest top in cell 2, the state in r²SCAN, r²SCAN+rVV10, HSE06 and DD-PBE0 has a moment of about 3 μB, but the structure was found with 1."]}, "run_times": ["further relaxations at one charge, in r²SCAN at the searches' cutoff, in our DFT code, 2 runs (111 atoms): 165 to 195 s each on one H100.", "a stretch of the search for hops, in r²SCAN at the searches' cutoff, in our DFT code, 10 runs (111 atoms): 804 to 4,239 s each on one H100.", "searches for saddles and their ends with a learned potential, and not DFT, 6 runs (111 atoms): 299 to 493 s each on one shared H100.", "saddles from proposed paths, in r²SCAN at the searches' cutoff, in our DFT code, 3 runs (111 atoms): 366 to 866 s each on one H100.", "bands that could complete a lower chain, in r²SCAN at the searches' cutoff, in our DFT code, 5 runs (111 atoms): 63 to 169 s each on one H100.", "relaxations of the film with the guest taken out, in r²SCAN at the searches' cutoff, in our DFT code, 3 runs (110 atoms): 415 to 775 s each on 4 vCPUs (AMD EPYC 9755).", "single points in r²SCAN, with the search for lower states, in our DFT code, 9 runs (110 to 111 atoms): 102 to 1,276 s each on 8 vCPUs (AMD EPYC 9755).", "single points in r²SCAN, then r²SCAN+rVV10, then PBEsol, with the search for lower states, in our DFT code, 5 runs (111 atoms): 270 to 832 s each on 8 vCPUs (AMD EPYC 9755).", "single points in HSE06, then DD-PBE0, with the search for lower states, in our DFT code, 5 runs (111 atoms): 36 to 63 s each on one H100."]}